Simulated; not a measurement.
{"formula": "SrZnC", "space_group": "C2/m", "property": "plasma frequency and Fermi velocity", "method": {"name": "r²SCAN", "program": "The DFT code and BoltzTraP2 26.3.1", "known_error": "In our tests on 28 metals, its plasma frequencies missed the measured ones by 13% in the median and were mostly too high, most of all in the magnets Fe and FeSn, at 1.7 and 2.6 times the measured."}, "notes": ["BoltzTraP2 interpolated the bands from 2080 irreducible k-points. The sums over the Fermi surface are at 300 K, without spin–orbit coupling. The plasma frequency is Drude's, unscreened. All electrons are taken to have one mean free path λ, which isn't calculated. Correlations that make electrons heavier are left out."], "values": {"plasma_frequency_eV": 4.18, "rms_fermi_velocity_1e5_m_per_s": 6.13, "resistivity_times_mean_free_path_1e-16_ohm_m2": 20.3, "lowest_plasma_frequency_eV": 0.94, "highest_plasma_frequency_eV": 5.2, "resistivity_times_mean_free_path_along_best_axis_1e-16_ohm_m2": 13.4, "resistivity_times_mean_free_path_along_worst_axis_1e-16_ohm_m2": 181}, "structure": {"cell": {"a": 7.617, "b": 4.131, "c": 8.678, "beta": 102.49}, "sites": [["Sr", "4i", 0.0767, 0, 0.2918], ["Zn", "4i", 0.3364, 0, 0.9981], ["C", "4i", 0.4209, 0, 0.4589]], "relaxed_in": "r²SCAN", "starting_structure": "a calculated one from the Alexandria database"}, "ground_state": {"method": "r²SCAN", "program": "dft", "energy_above_hull_meV_per_atom": 55, "magnetic_order": "none"}, "notes_on_the_results": {"notes": ["The plasma frequency is 5.20 eV along a, 4.94 along b and 0.94 normal to the ab plane, with a root mean square of 4.18. On their own k-mesh, these sums have 0.40 states per eV and atom at the Fermi level.", "The resistivity times λ is 13.4 × 10⁻¹⁶ Ω m² along a, 14.8 along b and 181 normal to the ab plane, with a harmonic mean of 20.3.", "The remaining notes are on the crystal's structure and ground state.", "The crystal's relaxation began in space group P-1 with 6 atoms in the primitive cell, and ended within 0.03 Å of the higher symmetry of space group C2/m."]}, "run_times": {"this_property": ["r²SCAN single point with band energies, 5 runs (6 atoms, 360 k-points): from 9 s (bands at 320 k-points) to 17 s (bands at 2,080 k-points) on 16 vCPUs (AMD EPYC), summing to 61 s.", "BoltzTraP2, band interpolation and Boltzmann transport, 3 runs (6 atoms, 3 bands): from 7 s (298 irreducible k-points) to 21 s (2,080 irreducible k-points) on 4 vCPUs (AMD EPYC), summing to 37 s.", "Together these used 19 vCPU-minutes."]}}